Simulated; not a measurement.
{"formula": "ZnBeTe2", "space_group": "P-4m2", "property": "band gap under pressure", "method": {"name": "r²SCAN+rVV10, from cells of slightly less and more volume with the shape and atoms relaxed, at 0 K", "program": "dft", "known_error": "In our tests of r²SCAN on nine mostly stiff crystals without moments, the gap's dE/d ln V was on average 1.0 eV from the measured one and its dE/dP 7 meV per GPa, though a soft crystal's error per GPa can be many times that."}, "notes": ["The slopes leave out spin–orbit coupling, which can change them.", "The remaining notes are on the crystal's structure and ground state.", "The gap in r²SCAN+rVV10 is typically 20 to 30% too narrow, by our tests.", "With spin–orbit coupling a gap in r²SCAN+rVV10 is usually too narrow, so it needn't be nearer the real one than the gap without."], "structure": {"cell": {"a": 4.132, "c": 5.899}, "sites": [["Zn", "1a", 0, 0, 0], ["Be", "1c", 0.5, 0.5, 0.5], ["Te", "2g", 0, 0.5, 0.2703]], "relaxed_in": "r²SCAN+rVV10", "starting_structure": "a calculated one, made by putting other elements into a structure from the Materials Project or the Crystallography Open Database and relaxing it with the learned potential PET-OMat"}, "values": {"gap_slope_with_pressure_meV_per_GPa": -33.3, "gap_slope_with_log_volume_eV": 1.88, "least_direct_gap_slope_with_log_volume_eV": 1.7, "hydrostatic_bulk_modulus_GPa": 56.5}, "ground_state": {"method": "r²SCAN+rVV10", "program": "dft", "energy_above_hull_meV_per_atom": 18, "band_gap_eV": 2.02, "band_gap_with_spin_orbit_eV": 1.74, "magnetic_order": "none"}, "notes_on_the_results": {"notes": ["With 2% less and more volume (steps of 0.02 in ln V), and the shape and atoms relaxed, the pressure changes by +1.18 and −1.08 GPa, which is a bulk modulus of 56.5 GPa. Each 1% of volume changes a by 0.34% and c by 0.31%.", "The r²SCAN+rVV10 gap changes by −38 meV when squeezed and by +37 meV when stretched, so dE/d ln V is 1.88 eV and dE/dP is −33.3 meV per GPa.", "The least direct gap changes by −37 meV when squeezed and by +31 meV when stretched, so its dE/d ln V is 1.70 eV and its dE/dP is −30.0 meV per GPa."]}, "run_times": {"this_property": ["r²SCAN+rVV10 relaxation in a fixed cell, 5 runs (4 atoms, 392 k-points): from 11 s (1 step) to 17 s (3 steps) on 4 vCPUs (AMD EPYC), summing to 72 s.", "r²SCAN+rVV10 single point with band energies, 3 runs (4 atoms, 96 k-points, bands at 66 k-points): 10 to 11 s each on 4 vCPUs (AMD EPYC), summing to 31 s.", "Together these used 6.9 vCPU-minutes."]}}